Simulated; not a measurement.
{"formula": "Cu3B7O13I", "space_group": "F-43c", "property": "band gap and magnetic moments under pressure", "method": {"name": "r²SCAN, from cells of slightly less and more volume with the shape and atoms relaxed, at 0 K", "program": "dft", "known_error": "In our tests of r²SCAN on nine mostly stiff crystals without moments, the gap's dE/d ln V was on average 1.0 eV from the measured one and its dE/dP 7 meV per GPa, though a soft crystal's error per GPa can be many times that, and those tests say nothing of a magnet's slopes."}, "notes": ["The values leave out spin–orbit coupling.", "The remaining notes are on the crystal's structure and ground state.", "r²SCAN binds monovalent Cu in halides too weakly against divalent Cu and the metal, by 0.3 to 0.5 eV for each Cu atom in our tests against measurement. So it makes the real CuCl, CuBr and CuI unstable, and halides with less Cu too stable.", "The ground state's band edges weren't searched for again with spin–orbit coupling, so its gap with that may be too wide. The ground state's two gaps alone don't show whether spin–orbit coupling has inverted the bands.", "With spin–orbit coupling a gap in r²SCAN is usually too narrow, unless the bands are inverted, so it needn't be nearer the real one than the gap without.", "r²SCAN can choose the wrong magnetic order, or give one to a crystal that really has none."], "caution": "Some of these results are doubtful; see the notes after them.", "values": {"gap_slope_with_pressure_meV_per_GPa": null, "gap_slope_with_log_volume_eV": null, "least_direct_gap_slope_with_log_volume_eV": null, "log_moment_slope_with_log_volume": null, "hydrostatic_bulk_modulus_GPa": null}, "structure": {"cell": {"a": 12.013}, "sites": [["Cu", "24c", 0, 0.25, 0.25], ["B", "24d", 0.25, 0, 0], ["B", "32e", 0.0807, 0.0807, 0.0807], ["O", "8a", 0, 0, 0], ["O", "96h", 0.0175, 0.0984, 0.18], ["I", "8b", 0.25, 0.25, 0.25]], "relaxed_in": "r²SCAN", "starting_structure": "a measured one from the Crystallography Open Database"}, "ground_state": {"method": "r²SCAN", "program": "dft", "energy_above_hull_meV_per_atom": 14, "band_gap_eV": 0.39, "band_gap_with_spin_orbit_eV": 0.22, "magnetic_order": "antiferromagnetic"}, "notes_on_the_results": {"notes": ["Under pressure the cell's shape doesn't follow smoothly, so the numbers that follow may be far off, and don't count as results. With 1% less and more volume (steps of 0.01 in ln V), and the shape and atoms relaxed, in the same magnetic order, the pressure changes by +1.83 and −2.61 GPa, which is a bulk modulus of 222 GPa. With no strain, the r²SCAN gap comes out at 0.53 eV when the crystal is relaxed again, and not 0.39, so no slope is given. From the squeezed cell to the stretched one, the conduction bands begin 0.560, 0.530 and 0.569 eV above the top of the valence bands. The integral of the spin density's size, which is 0.13 μB per atom, changes by +0.01% when squeezed and by −0.41% when stretched. Those make no single slope, as where the spin state changes. The squeezed side alone gives a d ln m/d ln V of −0.01 and the stretched side −0.41, and neither counts as a result.", "Its elastic constants didn't settle whether the structure is mechanically stable, and these results are for it with its symmetry kept.", "The remaining notes are on the crystal's structure and ground state.", "Without a U, the gap in r²SCAN of a compound with moments on an open d shell can be several times too narrow."]}, "run_times": {"this_property": ["r²SCAN relaxation in a fixed cell, 7 runs (48 atoms, 5×5×5 k-mesh, spin-polarised): from 3.0 min (7 steps) to 5.1 min (10 steps) on 16 vCPUs (AMD EPYC), summing to 29 min.", "r²SCAN single point with band energies, 3 runs (48 atoms, 5×5×5 k-mesh, spin-polarised): from 64 s (bands at 30 k-points) to 72 s (bands at 31 k-points) on 16 vCPUs (AMD EPYC), summing to 3.4 min.", "Together these used 8.5 vCPU-hours."]}}